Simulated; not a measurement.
{"formula": "NiTi2S4", "space_group": "C2/m", "property": "Bader charges", "method": {"name": "r²SCAN, with Bader's analysis of the density", "program": "our DFT code", "known_error": "In our tests on over 100 crystals, our DFT code's and VASP's mean charges of an element differed by 0.01 e in the median, and by about 0.3 e at most, in perchlorates, where our DFT code's match a calculation with all the electrons."}, "notes": ["A Bader charge is not an oxidation state: in a salt it's usually smaller, and in an alloy it also counts how the atoms share the space.", "Our own script averages the atoms' charges, and gives any maximum of the density on a bond between two like atoms of a non-metal or metalloid to those atoms.", "Electrons between the atoms, as in an electride, count as an atom's unless the density has a maximum there.", "The remaining notes are on the crystal's structure and ground state.", "The crystal lies 8 meV per atom above another structure of this formula, one built by analogy with a form of NiZr₂S₄, in space group Cm.", "A real form can lie above another if it is made at high pressure or temperature. DFT can also misrank two forms, as r²SCAN puts rutile above anatase, and hcp Co above bcc.", "Without a U, r²SCAN can turn an insulating sulfide or selenide with moments into a metal, as r²SCAN did GaV₄S₈ in our tests, though most such metals had no gap in HSE06 either.", "r²SCAN can give a metal moments that are too large, or that the real one lacks, and can choose the wrong order."], "values": {"mean_charges_e": {"Ni": 0.69, "Ti": 1.73, "S": -1.04}, "mean_basin_volumes_Å3": {"Ni": 10.2, "Ti": 9.0, "S": 21.4}}, "structure": {"cell": {"a": 12.759, "b": 3.411, "c": 5.901, "beta": 117.47}, "sites": [["Ni", "2a", 0, 0, 0], ["Ti", "4i", 0.2575, 0, 0.2641], ["S", "4i", 0.1201, 0, 0.447], ["S", "4i", 0.3757, 0, 0.0382]], "relaxed_in": "r²SCAN", "starting_structure": "a calculated one from the Materials Project"}, "ground_state": {"method": "r²SCAN", "program": "our DFT code", "energy_above_hull_meV_per_atom": 8, "magnetic_order": "ferrimagnetic"}, "run_times": {"this_property": ["Our DFT code, r²SCAN single point with Bader charges (7 atoms, 960 k-points, spin-polarised): 20 s on 16 vCPUs (AMD EPYC)."]}}